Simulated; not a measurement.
{"formula": "Ti3GeO8", "space_group": "C222", "property": "point defect", "of": {"defect": "Al on Ti's site", "site": ["Ti", "4k", 0.25, 0.25, 0.7498]}, "method": {"name": "r²SCAN supercell at one k-point, searched from several starting structures in PBEsol, relaxed in VASP, given its energies by single points in our DFT code, corrected for its size, and set against HSE06's band edges", "program": "VASP 6.6.1 for the supercells' structures, with our DFT code for their energies, our DFT code for the band edges and the permittivity, and pydefect 0.10.1 for the correction", "known_error": "Twenty-four acceptors' levels were 0.26 eV from measured ones on average, and mostly too deep; formation energies were 0.5 eV off for Schottky and Frenkel pairs, nearly all in halides, and a like calculation of neutral oxygen vacancies was 0.8 eV off. All those tests but the oxygen vacancies' had VASP's energies for the supercells, and not our DFT code's. The cells weren't relaxed again in our DFT code, which would usually change the energies only slightly."}, "notes": ["Its structure at a charge of +1 isn't described here, and may differ by bonds that are broken or made. Only the nearest neighbours are listed, so longer bonds may be left out. In such a compound of Ti, HSE06's gap may be too wide as well as too narrow, and the levels' depths err with it. The edges' error also passes into the formation energies of charged states, and of those with a shallow or localised carrier.", "The remaining notes are on the crystal's structure and ground state.", "The gap in r²SCAN is typically 20 to 30% too narrow, by our tests."], "caution": "Some of these results are doubtful; see the notes after them.", "values": {"host_band_gap_eV": 3.96, "stable_charges": null, "transition_levels": [{"charges": "+2/+1", "above_valence_band_eV": null, "below_conduction_band_eV": null}, {"charges": "+1/-1", "above_valence_band_eV": null, "below_conduction_band_eV": null}], "formation_energy_with_fermi_level_at_valence_band_top_eV": {"+2": null, "+1": null, "-1": 2.81}, "formation_energy_with_fermi_level_in_mid_gap_eV": 0.83, "growth_for_these_energies": {"favours_the_defect": "most", "chemical_potentials_from_elements_at_0_K_eV": {"Al": -6.67, "Ti": -7.78}, "in_equilibrium_with": ["the phases into which the crystal would decompose, in its place", "O₂ gas at 1000 K and 1 bar", "solid GeO₂ from the Materials Project", "solid TiO₂ from the Materials Project", "solid Al₂GeO₅ (structure by analogy)"]}, "unpaired_electrons": {"+2": null, "+1": 0, "-1": 0}}, "structure": {"cell": {"a": 5.296, "b": 9.565, "c": 5.297}, "sites": [["Ti", "2a", 0, 0, 0], ["Ti", "4k", 0.25, 0.25, 0.7498], ["Ge", "2c", 0.5, 0, 0.5], ["O", "4g", 0, 0.2047, 0], ["O", "4h", 0, 0.301, 0.5], ["O", "8l", 0.2472, 0.4593, 0.7456]], "relaxed_in": "r²SCAN", "starting_structure": "a calculated one from the Alexandria database"}, "ground_state": {"method": "r²SCAN", "program": "our DFT code", "energy_above_hull_meV_per_atom": 30, "magnetic_order": "none"}, "notes_on_the_results": {"notes": ["Charges from +3 to −1 were calculated, in a supercell of 72 atoms whose images lie 9.6 Å apart. There, at one mean-value k-point, away from Γ, VASP relaxed 17 defect structures with PBEsol, and then, with r²SCAN, the best at each charge that the defect held. A relaxation stops, often at its first step in the second functional, once it is predicted to gain under 4 meV more in the first or 8 meV in the second, and that gain is counted. One that runs out of steps may have up to 50 meV left. The size correction (after Kumagai and Oba) uses a static permittivity of 21 to 34 by axis. Of two sites it is on the one that is lowest at a charge of −1, by 0.05 eV in PBEsol. Its other charges were started only there, and on another site its levels may differ.", "Aligned by the mean electrostatic potential, HSE06's valence-band top lies 0.69 eV below r²SCAN's, and its conduction-band bottom 0.50 eV above r²SCAN's, whose gap is 2.77 eV with the supercell's settings. Unless it is said below, a deep level stays put while those edges move, so its depth changes by that edge's shift.", "The formation energies and levels are from single points in our DFT code with r²SCAN, at the same k-point, on the structures that VASP relaxed: the perfect cell's and the defect's at charges of +3, +2, +1, 0 and −1, and also as the trapped hole distorts it. The elements' energies are our DFT code's too, as the chemical potentials are. The structures, the spins, the orbitals that decide which states count and the relaxation that follows a capture are VASP's. So are r²SCAN's own gap and band edges above.", "At a charge of −1, it has 6 O at 1.90 to 1.93 Å, where Ti had 6 O at 1.92 to 2.00 Å. At a charge of +2, with one unpaired electron and 83% of the atoms' spin on two O, it has 5 O at 1.76 to 1.90 Å, where Ti had 6 O at 1.92 to 2.00 Å (of which 1 O is now 2.20 Å away), and lies 0.5 Å off the site, and one O atom has moved 1.3 Å off its site, and two O have formed a bond of 1.35 Å.", "These energies put the crystal 30 meV per atom above its competing phases of other formulas, which is within the functional's error, so it is taken as level with them, which narrows the chemical potentials' range or fixes them.", "The following capture's numbers are only for information, and aren't settled, since one of its two states is never stable. At a charge of 0 the defect can capture an electron from the conduction-band bottom, which frees 3.11 eV. The atoms then move, by 1.9 amu^½ Å in mass-weighted distance, and give 1.06 eV to phonons, so the emission peaks at 2.06 eV. Of that relaxation, 0.28 eV is the correction for the cell's size, mostly for the ions' polarisation beyond it. The motion and its forces are only those within the cell. By the forces that set off that motion, the phonons' mean energy is 61 meV, and so the Huang–Rhys factor is 17. That makes the band 0.60 eV wide at half its height in the cold, and 0.66 eV at 300 K. The two states' parabolas cross 1.0 eV up, which is the classical barrier to capture without light. Any error in HSE06's gap passes into these energies. This capture is at the level (0/−1), 0.85 eV above the valence-band top and 3.11 eV below the conduction-band bottom. That isn't among the levels above, since the state at a charge of 0 misses being stable by 0.01 eV where it comes nearest. In that state the hole traps itself. 72% of its orbital is on one O. The O's bond to Ge, of 1.86 Å, lengthens by 0.05 Å, its bond to Ti, of 1.90 Å, lengthens by 0.18 Å, and its bond to Al, of 1.93 Å, lengthens by 0.12 Å. Stiff modes rule the phonons' mean energy, so the Huang–Rhys factor is a lower bound. In our tests in GaN, this method's emission peaks were 0.15 to 0.9 eV too low.", "The closed shell at a charge of +1 came out unstable beside a stable open one, from whose structure it wasn't started. So a lower form or spin of it may have been missed, and its energy and levels aren't settled.", "These numbers aren't settled, and are only for information. With the Fermi level at the valence-band top, the formation energy came out at 1.33 eV at a charge of +1.", "With the Fermi level at the valence-band top, the formation energy is 1.97 eV at a charge of 0. By these runs that charge is never stable.", "O₂ is taken as no richer than at 1000 K and 1 bar, and all else is at 0 K. With the Fermi level less than 1.15 eV below the conduction-band bottom its energy is below zero, so it would form until it had pushed the Fermi level back.", "With two or more holes, this defect may have a lower structure than the search found, since two O atoms can then bond, and not every pair was tried. So the values that this is likeliest to change aren't given, and the others are for the structures that were found."]}, "run_times": {"this_property": ["Our DFT code, r²SCAN single point, 8 runs: from 13 s (12 atoms, 72 k-points) to 41 s (72 atoms, 1 k-point, spin-polarised) on 4 vCPUs (Intel Xeon), summing to 3.5 min.", "Our DFT code, HSE06 single point with band energies (12 atoms, 90 k-points, bands at 4 k-points): 68 s on 16 vCPUs (AMD EPYC).", "Our DFT code, r²SCAN single point with band energies, 2 runs (12 atoms, 162 k-points): 10 s (bands at 4 k-points) and 33 s (bands at 16 k-points) on 4 vCPUs.", "Our DFT code, r²SCAN DFPT Γ-point phonons, permittivity and Born charges with their ground state (12 atoms, 5×5×5 k-mesh, further k-points of its own for the field's response): 3.0 min on 4 vCPUs (Intel Xeon Platinum 8488C).", "pydefect, finite-size charge corrections, 26 runs: 2 to 5 s each on 4 vCPUs, summing to 66 s.", "Its runs, timed or not, include those on the perfect crystal, and any on an element, but not those behind its hull of competing phases."]}}